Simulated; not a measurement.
{"formula": "La2Pt3Al4Si", "space_group": "P-4m2", "property": "orbital make-up of the electronic states", "method": {"name": "r²SCAN, with Löwdin's projections of the states", "program": "our DFT code", "known_error": "In our tests on 61 crystals, our DFT code and VASP agreed within 0.05 eV on a centre and 1 point on a share nine times in ten, but another choice of orbitals often changes a share by 10 to 60% of itself, and typically moves a centre by 0.1 eV, or by 0.3 for an early metal's d and 0.7 for a metal's p."}, "notes": ["Our DFT code projects the states on free atoms' orbitals, made orthogonal by Löwdin's method, and our own script averages over energy, so counts and shares are approximate.", "A shell's centre is the mean energy of the middle 80% of its filled states, over all its element's atoms, and its marks are the means around their 10% and 90% points. Its count includes its share of the bonds, so a formally empty shell has one too.", "Energies are from the Fermi level, and states are counted down to −12 eV, or −17 for La 5d, Al 3p and Si 3p. A shell may have gaps between its marks, so its centre is a mean and needn't be a level. Weight in a distant band can pull a mark far out, and the centre too.", "Densities of states are of both spins, and are converged to about 5%, except beside narrow peaks and in dips. Those at the Fermi level are averaged over about 0.1 eV, so beside a steep edge they take in its tail.", "The rest of the states lies in shells that aren't named, such as most elements' outer s, or in no orbital, as between the atoms. Most metals' empty p shells aren't projected on, so their neighbours' counts and shares take in part of that weight.", "The d shell of La is wide enough to take in part of the neighbours' states, so its weight in the filled states and at the Fermi level can be too high.", "The f shell of La is empty in the free atom, so its count is mixed in from other states, and its weight in the filled states and at the Fermi level depends much on the projection.", "These states are calculated without spin–orbit coupling, which would split Pt 5d."], "values": {"filled_shells": {"La 5d": {"electrons_per_atom": 2.1, "centre_eV": -2.54, "lower_mark_eV": -6.6, "upper_mark_eV": -0.2}, "La 4f": {"electrons_per_atom": 0.2, "centre_eV": -2.02, "lower_mark_eV": -4.9, "upper_mark_eV": -0.2}, "Pt 5d": {"electrons_per_atom": 9.0, "centre_eV": -3.73, "lower_mark_eV": -5.1, "upper_mark_eV": -2.2}, "Al 3p": {"electrons_per_atom": 2.1, "centre_eV": -3.34, "lower_mark_eV": -7.7, "upper_mark_eV": -0.3}, "Si 3p": {"electrons_per_atom": 2.8, "centre_eV": -3.67, "lower_mark_eV": -7.0, "upper_mark_eV": -1.0}}, "states_at_the_fermi_level_per_eV_per_atom": 0.54, "mean_states_per_eV_per_atom_in_ranges_from_the_fermi_level": {"−1.5 to 0 eV": 0.49, "−0.3 to 0 eV": 0.66, "0 to 0.3 eV": 0.54, "0 to 1.5 eV": 0.36}, "shares_at_the_fermi_level_percent": {"Al 3p": 36, "La 5d": 32, "Pt 5d": 12, "Si 3p": 4, "La 4f": 3, "the rest": 13}, "states_at_the_fermi_level_per_eV_per_atom_of_its_element": {"La 5d": 0.86, "La 4f": 0.084, "Pt 5d": 0.22, "Al 3p": 0.49, "Si 3p": 0.21}}, "structure": {"cell": {"a": 4.347, "c": 10.321}, "sites": [["La", "2g", 0, 0.5, 0.2461], ["Pt", "1a", 0, 0, 0], ["Pt", "2g", 0, 0.5, 0.6281], ["Al", "1c", 0.5, 0.5, 0.5], ["Al", "1d", 0, 0, 0.5], ["Al", "2g", 0, 0.5, 0.8683], ["Si", "1b", 0.5, 0.5, 0]], "relaxed_in": "r²SCAN", "starting_structure": "a calculated one from the Alexandria database"}, "ground_state": {"method": "r²SCAN", "program": "our DFT code", "energy_above_hull_meV_per_atom": 74, "magnetic_order": "none"}, "notes_on_the_results": {"notes": ["Within 1.5 eV of the Fermi level the density of states, per eV and atom and averaged over about 0.1 eV, is highest (0.71) at −0.15 eV. It stays above half of that from −1.38 to +0.47 eV. Within 1.5 eV of the Fermi level it is lowest (0.20) at +1.45 eV."]}, "run_times": {"this_property": ["Our DFT code, r²SCAN single point with density of states (10 atoms, 256 k-points, 1,575-point k-mesh for the density of states): 22 s on 16 vCPUs (AMD EPYC)."]}}